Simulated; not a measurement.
{"formula": "RbNaFe2Br8", "space_group": "C2/m", "property": "relaxed structure and formation energy", "method": {"name": "r²SCAN+U+rVV10 (U = 2.5 eV on Fe)", "program": "dft", "known_error": "On oxides and halides with a U in our tests, it missed measured formation enthalpies by 0.03 eV per atom and volumes by 2% on average. Its competing phases and elements may have used any of our builds. Put on one zero, their energies agreed within 0.13 meV per atom in nine of ten, but about one magnetic run in fifty ended in another state."}, "notes": ["A learned potential took the relaxation's first steps, and DFT finished it. No distortion of lower symmetry was looked for, except any that an order of spins or orbitals brings, so the crystal may be unstable against one.", "The hull is built from a list of measured and predicted phases of these elements, in the same method. Most of those were relaxed by a learned potential and then loosely by DFT, which in a few left the potential's cell as it was.", "The energies of the metals with a U, and of O₂, F₂ and Cl₂, each have a shift that is fitted to measured formation enthalpies.", "A label such as Br1 counts that element's sites, in the structure's order.", "The formation energy is relative to bcc Rb, bcc Na, Fe's fitted energy and solid Br₂.", "Our list of phases has no other structure of this formula, so none was compared.", "Its gap is called direct or indirect in the zone of the magnetic cell, which is twice as large as the crystal's primitive cell and folds its bands.", "In our tests on five chlorides and bromides, the gap in r²SCAN with a U was up to 1.5 eV too narrow.", "r²SCAN+U+rVV10 can choose the wrong magnetic order, or give one to a crystal that really has none."], "structure": {"cell": {"a": 10.872, "b": 7.713, "c": 9.928, "beta": 99.39}, "sites": [["Rb", "2a", 0, 0, 0], ["Na", "2c", 0, 0, 0.5], ["Fe", "4i", 0.4051, 0, 0.7213], ["Br", "4i", 0.2673, 0, 0.5145], ["Br", "4i", 0.317, 0, 0.922], ["Br", "8j", 0.0363, 0.2538, 0.7249]], "relaxed_in": "r²SCAN+U+rVV10 (U = 2.5 eV on Fe)", "before_relaxation": {"source": "a calculated one from the Alexandria database", "space_group": "C2/m", "cell": {"a": 11.646, "b": 7.831, "c": 10.363, "beta": 95.95}, "sites": [["Rb", "2a", 0, 0, 0], ["Na", "2c", 0, 0, 0.5], ["Fe", "4i", 0.3884, 0, 0.7218], ["Br", "4i", 0.2604, 0, 0.5323], ["Br", "4i", 0.3003, 0, 0.9156], ["Br", "8j", 0.0103, 0.256, 0.7212]]}}, "values": {"formation_energy_eV_per_atom": -1.059, "energy_above_hull_meV_per_atom": 34, "band_gap_eV": 2.21, "gap_is_direct": false, "least_direct_gap_eV": 2.23, "density_g_per_cm3": 3.47, "volume_Å3_per_atom": 34.22, "magnetic_order": "antiferromagnetic", "kind_of_order_is_decided_in_this_method": true, "net_moment_μB_per_formula_unit": 0.0, "dimensions_of_bonding": 3, "is_polar": false, "nearest_neighbours_Å": {"Fe–Br": 2.34, "Na–Br": 2.89, "Rb–Br": 3.44}, "neighbours": {"Rb": "6 Br (4 at 3.44 and 2 at 3.65 Å) [4 more Br at 4.35 Å]", "Na": "6 Br (2 at 2.89 and 4 at 2.95 Å) [NaBr₆ octahedron, angles 83 to 97°]", "Fe": "4 Br (1 at 2.34, 1 at 2.35 and 2 at 2.37 Å) [FeBr₄ tetrahedron, angles 106 to 117°]", "Br1": "1 Fe at 2.34 Å and 1 Na at 2.89 Å", "Br2": "1 Fe at 2.35 Å and 1 Rb at 3.65 Å", "Br3": "1 Fe at 2.37 Å, 1 Na at 2.95 Å and 1 Rb at 3.44 Å"}, "lowest_mixture_of_other_formulas": [{"formula": "FeBr3", "space_group": "R-3", "share_of_atoms": 0.444, "formation_energy_eV_per_atom": -0.658, "structure_is_from": "the Materials Project"}, {"formula": "Rb3Fe2Br9", "space_group": "P6_3/mmc", "share_of_atoms": 0.389, "formation_energy_eV_per_atom": -1.287, "structure_is_by_analogy": true}, {"formula": "NaBr", "space_group": "Fm-3m", "share_of_atoms": 0.167, "formation_energy_eV_per_atom": -1.8, "structure_is_from": "the Materials Project"}], "energy_above_that_mixture_meV_per_atom": 34}, "notes_on_the_results": {"notes": ["Through its 6 Br, Na shares corners with 6 Fe. Through its 4 Br, Fe shares corners with 3 Na. That count leaves out Rb.", "Occupations of the d shells' natural orbitals, out of 1 for each spin, with U = 2.5 eV on Fe: Fe, majority 1.00 × 5 and minority 0.27, 0.26, 0.25, 0.13, 0.12."]}, "run_times": {"relaxation_and_ground_state": ["The learned potential PET-OMat, first guess at the structure, which DFT may not use (12 atoms): 10 s on 4 vCPUs (Intel Xeon).", "r²SCAN+U+rVV10 single point, 8 runs (12 atoms): from 14 s (18 k-points, spin-polarised, light settings) to 32 s (24 k-points, spin-polarised) on 4 vCPUs (Intel Xeon), summing to 2.9 min.", "r²SCAN+U+rVV10 single point, 21 runs (spin-polarised): from 4 s (24 atoms, 9 k-points, light settings) to 62 s (24 atoms, 64 k-points) on 16 vCPUs, summing to 5.0 min.", "r²SCAN+U+rVV10 relaxation, 2 runs (12 atoms, 24 k-points, spin-polarised): 11 s (2 steps) and 29 s (8 steps) on 16 vCPUs (Intel Xeon).", "r²SCAN+U+rVV10 single point with band energies, 2 runs (24 atoms, 64 k-points, spin-polarised): 97 s (bands at 80 k-points) and 1.9 min (bands at 44 k-points) on 16 vCPUs (Intel Xeon).", "Together these used 2.6 vCPU-hours."]}}